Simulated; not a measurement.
{"formula": "Zr3CN2", "space_group": "P-3m1", "property": "phonon-limited electrical resistivity", "method": {"name": "Harmonic phonons and their coupling to the electrons by linear response in r²SCAN, without spin–orbit coupling, and then the Boltzmann equation, whose result our own script scales to the converged plasma energy", "program": "our DFT code", "known_error": "In our tests it gave 0.35 to 1.6 times the measured resistivities of 37 compounds, and typically 0.85 times."}, "notes": ["The mesh of phonons stands for a supercell 14 Å wide. The electrons' smearing of 0.4 eV, with which the phonons were calculated, can hide a weak charge-density wave. For the sums over the Fermi surface, the phonons and their coupling were interpolated onto a much denser mesh.", "The resistivity that is given without an axis is the inverse of the conductivity's mean over directions, the mean free path is a mean too, and the plasma energy a root mean square.", "In our tests on 20 superconductors, λ in r²SCAN was typically 1.5 times the value inferred from experiment."], "caution": "Some of these results are doubtful; see the notes after them.", "structure": {"cell": {"a": 3.274, "c": 8.022}, "sites": [["Zr", "1a", 0, 0, 0], ["Zr", "2d", "1/3", "2/3", 0.3354], ["C", "1b", 0, 0, 0.5], ["N", "2d", "1/3", "2/3", 0.8393]], "relaxed_in": "r²SCAN", "starting_structure": "a calculated one, made by putting other elements into a structure from the Materials Project or the Crystallography Open Database and relaxing it with the learned potential PET-OMat"}, "values": {"resistivity_300K_microohm_cm": 16, "resistivity_by_axis_300K_microohm_cm": {"a": 16, "c": 16}, "resistivity_rise_300K_percent_per_K": 0.45, "resistivity_77K_microohm_cm": 1.2, "resistivity_of_8nm_wire_along_best_of_three_axes_300K_microohm_cm": 27, "current_weighted_mean_free_path_300K_nm": 6.0, "drude_lifetime_300K_fs": 6.1, "electronic_thermal_conductivity_by_wiedemann_franz_300K_W_per_m_K": 47, "plasma_energy_eV": 7.1, "plasma_energy_by_axis_eV": {"a": 7.2, "c": 7.0}, "root_mean_square_fermi_speed_1e6_m_per_s": 0.91, "states_of_both_spins_at_fermi_level_per_eV_per_atom": 0.3, "electron_phonon_coupling_lambda": 0.66, "transport_electron_phonon_coupling": 0.83, "phonon_energy_below_which_half_of_the_transport_coupling_lies_meV": 28, "phonon_energy_below_which_half_of_the_resistivity_at_77K_lies_meV": 21}, "ground_state": {"method": "r²SCAN", "program": "our DFT code", "energy_above_hull_meV_per_atom": 14, "magnetic_order": "none"}, "repeats": [{"of": "the Boltzmann equation for a metal", "report": ["Resistivity: VASP repeated it on the same r²SCAN crystal, by moving atoms in a supercell of 144 atoms, 11.3 Å wide, and worked out the matrix elements between 600 points of the Fermi surface. From those, our own solver of the Boltzmann equation gives 15.1 μΩ cm. It is 15.1 in the plane of a and b, and 15.2 along c. By Ziman's formula it rises by 0.454% per K, and falls to 1.1 μΩ cm at 77 K. VASP's bands give a plasma energy of 7.15 eV, and so a lifetime of 6.34 fs. Scaled to that resistivity, our DFT code's mean free path would be 6.17 nm. The wire wasn't repeated.", "VASP took the crystal as our DFT code had relaxed it, so that structure is unchecked. The mean free path is our DFT code's own, scaled by the ratio of the two codes' resistivities. VASP's values come from a supercell of 144 atoms, 11.3 Å wide, with phonons that are interpolated plainly. The repeat's resistivity is from our own solver of the Boltzmann equation, on VASP's matrix elements."], "run_times": {"this_calculation": ["Our DFT code, r²SCAN DFPT electron–phonon coupling with its ground state and Boltzmann resistivity (6 atoms, 288 k-points, 36-point q-mesh, 7,776-point fine k- and q-mesh): 32 min on 60 vCPUs (Intel Xeon)."]}}], "notes_on_the_results": {"notes": ["In μΩ cm, the resistivity is 1207 times the transport coupling, λ_tr, over the square of the plasma energy in eV, times 0.82 for how fully 300 K excites the phonons, and times 0.97 for the rest: the current favours the states that scatter least, and the bands change within kT of the Fermi level. The rise with temperature and the value at 77 K are by Ziman's formula, which at 77 K lay 10 to 80% above the full Boltzmann equation in our tests.", "The wire is a square one along a, the best of three directions at right angles, whose walls scatter every electron diffusely. Wires in other directions may differ: in our two tests on cubic metals, they gave up to 7% more in NiAl, and about twice as much in ReO₃.", "The mean free path isn't scaled to the converged plasma energy, and its convergence with the mesh for the Fermi surface wasn't checked. With an eighth of the points on the mesh for the Fermi surface, the resistivity comes out 3% lower, and changes by up to 3% along single directions, and the wire's differs by 1%. The full mesh's density of states is within 3% of the converged one. The phonons' own mesh wasn't refined. At q = (0, 0, 0.5) and q = (0.5, 0, 0.5) in the reciprocal axes of the cell that is given, where a distortion would double the primitive cell, the phonons are merely interpolated, so an instability there could be missed.", "The remaining notes are on the crystal's structure and ground state.", "The crystal lies 14 meV per atom above another structure of this formula, one from Alexandria in space group Immm."]}, "run_times": {"this_property": ["Our DFT code, r²SCAN single point, 2 runs (6 atoms): 2 s (144 k-points) and 16 s (1,125 k-points) on 4 vCPUs.", "Our DFT code, r²SCAN relaxation (6 atoms, 605 k-points, 2 steps): 7 s on 16 vCPUs (Intel Xeon).", "Our DFT code, r²SCAN DFPT electron–phonon coupling with its ground state, Boltzmann resistivity and Eliashberg equations (6 atoms, 288 k-points, 36-point q-mesh, 7,776-point fine k- and q-mesh): 49 min on 60 vCPUs (Intel Xeon).", "Together these used 49 vCPU-hours."]}}